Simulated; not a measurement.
{"formula": "La5Si3", "space_group": "I4/mcm", "property": "pair of antisites", "of": {"defect": "La and Si on each other's sites", "charge": 0}, "method": {"name": "r²SCAN supercell, relaxed in a fixed cell", "program": "dft", "known_error": "It wasn't checked against measurement; in our tests larger cells changed it by up to 0.52 eV, and may change it by more where the two atoms aren't neighbours or leave their sites."}, "notes": ["Two nearby atoms of unlike elements, from among La and Si, were exchanged in a ferromagnetic supercell of 64 atoms that repeats every 11.4 Å, and all atoms were relaxed in the fixed cell.", "An element's sites are numbered in the order in which the structure lists them.", "The remaining notes are on the crystal's structure and ground state.", "r²SCAN can give a metal moments that are too large, or that the real one lacks, and can choose the wrong order."], "caution": "The crystal's structure or ground state is in some doubt; see the notes after the results.", "structure": {"cell": {"a": 8.035, "c": 14.037}, "sites": [["La", "4c", 0, 0, 0], ["La", "16l", 0.1789, 0.6789, 0.1471], ["Si", "4a", 0, 0, 0.25], ["Si", "8h", 0.3887, 0.8887, 0]], "relaxed_in": "r²SCAN", "starting_structure": "a measured one from the Crystallography Open Database"}, "values": {"energy_to_exchange_two_nearby_atoms_eV": 2.84}, "ground_state": {"method": "r²SCAN", "program": "dft", "energy_above_hull_meV_per_atom": 0, "magnetic_order": "ferromagnetic"}, "notes_on_the_results": {"notes": ["The cheapest pair is La2–Si2 (3.15 Å), whose exchange takes 2.84 eV.", "The mean distance to the atoms that were nearest to each site goes from 3.23 to 3.30 Å with Si on La2's site (2 La and 4 Si, which end at 2.56 to 3.95 Å) and from 2.53 to 3.15 Å with La on Si2's site (1 Si). Those atoms are each site's nearest before the swap, and needn't be so afterwards. The distances that shorten by 0.4 Å or more, to under 3.6 Å, are 1 La–Si from 4.07 to 3.09 Å and 2 Si–Si from 3.16 to 2.56 Å. In all, 1 Si and 1 La move by 0.7 to 1.0 Å.", "It changes the crystal's net moment by −3.55 μB.", "A learned potential (PET-OMat) gave DFT its first guesses. It finds the crystal itself ready to distort, which may be its own error, so it didn't look for other minima, and one may be lower. Also relaxed: La2–Si1 (3.29 Å), 0.01 eV higher; La1–Si2 (3.25 Å), 0.09 eV higher; La1–Si1 (3.51 Å), 0.68 eV higher. Part of that comparison is only on the relaxation's coarser k-points.", "The remaining notes are on the crystal's structure and ground state.", "Learned potentials relaxed some other structures of this formula and put them higher, and DFT didn't calculate them, so one may still be lower."]}, "run_times": {"this_property": ["The learned potential PET-OMat, relaxations of a supercell with an antisite pair (64 atoms, 4 defect positions): 61 s on 16 vCPUs (AMD EPYC).", "r²SCAN relaxation in a fixed cell, 6 runs (64 atoms, 8 k-points, spin-polarised): from 4.1 min (6 steps) to 14 min (9 steps) on 16 vCPUs, summing to 42 min.", "r²SCAN relaxation in a fixed cell (64 atoms, 8 k-points, spin-polarised, 5 steps): 8 s on one H100 GPU.", "r²SCAN single point (16 atoms, 400 k-points, spin-polarised): 5 s on one H100 GPU.", "r²SCAN single point (16 atoms, 32 k-points, spin-polarised): 67 s on 4 vCPUs (Intel Xeon Platinum 8259CL).", "r²SCAN single point, 3 runs (64 atoms, 100 k-points, spin-polarised): 8.8 to 12 min each on 32 vCPUs (AMD EPYC), summing to 33 min.", "Together these used 29 vCPU-hours and 13 s of an H100.", "Its runs, timed or not, include those on the perfect crystal."]}}